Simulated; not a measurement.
{"property": "migration barrier of a dopant or an impurity", "host": "GaP", "host_structure": "zinc-blende", "guest": "Mn", "defect": "interstitial Mn", "charge": 0, "unpaired_electrons": 3, "choice_of_charge": "A rough first look in r²SCAN tried the charges +3, +2, +1 and 0, and set aside +3, for which it had no lowest form that held its carriers. This one was taken as the lowest of the rest over part of the gap. It needn't be the stable one at a given Fermi level.", "definition": "The highest point of the lowest path that was found on which the guest can travel without end in at least one direction, counted from the defect's lowest form (a form is a relaxed local minimum), at a fixed charge and spin. As for diffusion in equilibrium, the path needn't pass through that form, though a guest that starts there has to get out of it first. The guest may take a host atom's site while that atom stays beside it (within 3.3 Å for the lowest form, unless the path has a lower one, and about 4.7 Å on the way, or 0.3 Å more in the larger cell). It leaves out the energy to form the defect, and any trapping at others.", "method": "Plane-wave PAW DFT in our DFT code, on the host's r²SCAN lattice, with the supercell fixed and all atoms free. Forms were relaxed from many starts and joined by climbing-image elastic bands, in r²SCAN at 420 eV, in 64 sites with 2×2×2 k-points. The search then went on from its low forms and hops in 216 sites with one mean-value k-point. In all it took 128 relaxations and 60 bands in r²SCAN. r²SCAN's barrier is from single points on the deciding structures, at 520 eV with 2×2×2 k-points. HSE06's adds to each of those the change from r²SCAN to HSE06 in the 64-site cell, where both relaxed the forms and the bands. HSE06 had no search of its own. The number of unpaired electrons was held, and a path on which it changes could be lower. There is no zero-point, thermal, spin–orbit or added dispersion term.", "known_errors": "Against measured barriers of interstitials, r²SCAN missed 13 in covalent semiconductors, mostly silicon, by 0.11 eV on average (at worst 0.75 too low); 5 of H, Li and He in TiO₂, SnO₂ and In₂O₃ by 0.42 eV on average (at worst 1.15 too low); and 10 loosely measured ones, most in nitrides, by 0.43 eV on average (at worst 1.15 too low). HSE06 did about as well. None was of a halogen or in HfO₂, ZrO₂ or Al₂O₃, and a measured barrier can include trapping or be along a harder direction. The search can miss a lower form or path. A second one, with other random starts and twice the effort, moved 3 of 97 barriers by over 0.1 eV. VASP, on the same structures, came within 0.02 eV of 18 r²SCAN barriers of closed-shell defects in hosts with a gap, on average, and 0.11 at worst.", "migration_barrier_eV": {"r2SCAN": 0.6, "HSE06": 0.56}, "r2SCAN_barrier_is_for_travel": "in all three dimensions", "directions": {"about": "These are r²SCAN's as relaxed, and those by extent count from form A. Directions and planes are in the conventional cell, and stand for their equivalents, which together may span more dimensions than one path does. All but the lowest had a lighter search, and so are upper bounds.", "r2SCAN_barriers_by_extent_of_travel_eV": {"in all three dimensions": 0.59}}, "path": {"about": "Structures and energies here are r²SCAN's as relaxed, before the final single points, and energies count from form A. A letter stands for all of a form's copies by symmetry, and a hop may be taken either way. Up to five of the lowest forms are listed, with those on the path. Other atoms than those named may lie well off their sites.", "forms": {"A": {"r2SCAN_energy_eV": 0.0, "is": "Mn between the sites. Nearest to the guest are 4 P at 2.34 to 2.42 Å, 1 Ga at 2.50 Å and 4 Ga at 2.81 to 2.82 Å."}, "B": {"r2SCAN_energy_eV": 0.16, "is": "Mn between the sites. Nearest to the guest are 3 P at 2.33 Å and 3 Ga at 2.44 to 2.45 Å."}, "C": {"r2SCAN_energy_eV": 0.26, "is": "Mn between the sites. Nearest to the guest are 4 Ga at 2.44 to 2.51 Å and 6 P at 2.52 to 2.90 Å."}, "D": {"r2SCAN_energy_eV": 1.0, "is": "Mn on a site of Ga, with a displaced Ga atom 2.3 Å from it. Nearest to the guest are 1 P at 2.29 Å, 1 Ga at 2.32 Å and 3 P at 2.49 Å."}}, "hops": [{"hop": 1, "between": ["A", "C"], "largest_moves": "Mn by 2.2 Å", "r2SCAN_energies_along_it_eV": [0.0, 0.14, 0.12, 0.2, 0.59, 0.26], "is_the_highest": true, "its_moments_or_occupations_change_on_the_way": true}], "a_sequence_of_hops_that_repeats": [1, 1], "at_the_highest_saddle": "Nearest to the guest are 3 Ga at 2.37 to 2.55 Å and 3 P at 2.38 to 2.43 Å."}, "other_spins_with_energies_over_this_lowest_form": [{"unpaired_electrons": 1, "lowest_form_eV": {"r2SCAN_in_the_smaller_cell": 0.84}, "top_of_its_path_eV": {"r2SCAN_in_the_smaller_cell": 1.39}}], "r2SCAN_as_relaxed_by_sites_in_the_supercell_eV": {"64": 0.61, "216": 0.59, "64, for the larger cell's form and saddle": 0.61}, "structures": {"about": "The cells are the host's r²SCAN ones. The atoms are those within 4.5 Å of the guest, in Å from it, as r²SCAN relaxed them. The saddle needn't lie beside the lowest form.", "space_group": "F-43m (216)", "conventional_cell_ang": [[5.451, 0.0, 0.0], [0.0, 5.451, 0.0], [0.0, 0.0, 5.451]], "supercell_ang": [[0.0, -16.353, 0.0], [-16.353, 0.0, 0.0], [0.0, 0.0, -16.353]], "lowest_form": ["Mn 0.00 0.00 0.00", "P -1.45 1.45 -1.12", "P -1.33 -1.34 1.51", "P 1.35 1.33 1.51", "P 1.50 -1.50 -1.18", "Ga 0.03 -0.04 -2.50", "Ga 0.06 -2.81 0.15", "Ga 2.81 -0.06 0.15", "Ga -0.03 2.81 0.17", "Ga -2.81 0.03 0.17", "Ga 0.01 -0.01 2.96", "P 1.37 1.33 -3.90", "P -1.33 -1.37 -3.90", "P 1.38 4.09 -1.20", "P -4.09 -1.38 -1.20", "P 4.11 1.35 -1.20", "P -1.35 -4.11 -1.20"], "highest_saddle": ["Mn 0.00 0.00 0.00", "Ga 0.99 0.93 -1.94", "P -0.56 2.29 -0.33", "P 2.33 -0.45 -0.37", "Ga 0.95 -1.98 0.98", "P -0.54 -0.40 2.34", "Ga -2.07 1.02 1.09", "Ga -1.85 -1.78 -1.71", "P -0.50 -0.46 -3.16", "P -0.51 -3.24 -0.39", "P -3.27 -0.43 -0.36", "Ga 0.84 3.63 1.00", "Ga 3.63 0.93 0.99", "Ga 0.84 0.93 3.70", "P 2.22 2.27 2.34", "Ga 3.58 -1.83 -1.76", "Ga -1.88 3.62 -1.75"]}, "warnings_in_any_run_including_those_set_aside": {"cutoff_below_recommended": "The cutoff of 420 eV is below the recommended 500 eV.", "changed_orbitals": "An atom's p, d or f electrons moved to other orbitals or atoms between two SCF runs.", "neb_electronic_states": "The barrier may be based on energies from two different electronic states.", "neb_end_point": "The last end point is at least 0.026 eV higher than another geometry on the same side of the energy maximum, so the barrier from this end point is underestimated.", "barrier_in_doubt": "Irregular forces or failed SCFs left it unclear whether the highest-energy image is a first-order saddle point.", "changed_spin": "The magnetic moment of an atom or the cell changed by 0.9 Bohr magnetons between two SCF runs."}, "run_times": ["a first look at one charge, with several r²SCAN relaxations side by side, in our DFT code (65 atoms): 1,836 s on 16 vCPUs (AMD EPYC).", "a stretch of the search, which is many r²SCAN relaxations and elastic bands, in our DFT code, 18 runs (65 atoms): 3,472 to 13,016 s each on 16 vCPUs (AMD EPYC, Intel Xeon).", "r²SCAN single point, in our DFT code, 6 runs (65 atoms): 48 to 122 s each on 16 vCPUs (AMD EPYC, Intel Xeon).", "a stretch of the search, which is many r²SCAN relaxations and elastic bands, in our DFT code (217 atoms): 5,152 s on 32 vCPUs (AMD EPYC).", "r²SCAN single point, at the higher cutoff and on the finer mesh, in our DFT code, 3 runs (217 atoms): 501 to 784 s each on 16 vCPUs (AMD EPYC).", "r²SCAN single point, at the higher cutoff and on the finer mesh, in our DFT code, 2 runs (217 atoms): 542 to 747 s each on 32 vCPUs (AMD EPYC).", "relaxations in r²SCAN and then in HSE06, in our DFT code, 2 runs (65 atoms): 504 to 694 s each on 16 vCPUs (AMD EPYC).", "elastic bands in r²SCAN and then in HSE06, with their ends' relaxations, in our DFT code (65 atoms): 2,293 s on 16 vCPUs (AMD EPYC).", "elastic bands in r²SCAN and then in HSE06, with their ends' relaxations, in our DFT code, 2 runs (65 atoms): 1,465 to 3,585 s each on 32 vCPUs (AMD EPYC, Intel Xeon).", "HSE06 single point, in our DFT code (65 atoms): 454 s on 16 vCPUs (AMD EPYC)."]}